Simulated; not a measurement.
{"formula": "Mg2Si", "space_group": "Fm-3m", "property": "relaxed structure and ground state", "method": {"name": "PBEsol", "program": "VASP 6.6.1", "in_general": "The crystal is relaxed with density functional theory in VASP, a plane-wave PAW code, using PBEsol, a GGA functional, with spin. DFT starts from a learned potential's guess (PET-MAD or PET-OMat) where that lies near the starting structure, and from the starting structure too where the guess goes far. A few collinear magnetic orders are tried wherever a moment survives, and the relaxation keeps the starting symmetry unless such an order lowers it. All this is at 0 K, for perfectly ordered crystals, without zero-point energy, spin–orbit coupling, a Hubbard U or long-range dispersion forces. VASP gives the energies, forces and stresses, and our own optimiser moves the atoms and the cell, with the stress corrected for the finite cutoff."}, "structure": {"cell": {"a": 6.327}, "sites": [["Mg", "8c", 0.25, 0.25, 0.25], ["Si", "4a", 0, 0, 0]], "relaxed_in": "PBEsol", "starting_structure": "a measured one from the Crystallography Open Database", "before_relaxation": {"space_group": "Fm-3m", "cell": {"a": 6.35}, "sites": [["Mg", "8c", 0.25, 0.25, 0.25], ["Si", "4a", 0, 0, 0]]}}, "values": {"volume_Å3_per_atom": 21.1, "density_g_per_cm3": 2.01, "formation_energy_eV_per_atom": -0.154, "band_gap_eV": 0.11, "least_direct_gap_eV": 1.88, "magnetic_order": "none"}, "measured": ["Measured at an unlisted temperature: a = 6.350 Å (Zeitschrift für Metallkunde 66, 605, 1975; COD 1537740). The relaxed volume is 1.1% smaller."], "notes_on_the_results": {"notes": ["Relaxed Mg₂Si: space group Fm-3m, 3 atoms in the primitive cell, 21.10 Å³ per atom, 2.01 g/cm³", "Neighbours: Mg has 4 Si at 2.74 Å and 6 Mg at 3.16 Å. Si has 8 Mg at 2.74 Å [cube].", "Formation energy: −0.154 eV per atom, from hcp Mg (space group P6_3/mmc) and Si (space group Fd-3m).", "Magnetism: no moments survive from a start with parallel spins.", "Band gap (PBEsol): 0.11 eV, indirect, from Γ to X. The least direct gap is 1.88 eV, at Γ."]}, "run_times": {"this_calculation": ["VASP, PBEsol single point, 2 runs (3 atoms): 7 s (4×4×4 k-mesh, spin-polarised, light settings) and 8 s (7×7×7 k-mesh) on 16 vCPUs.", "The learned potential PET-OMat, finite-difference Hessian to precondition DFT's relaxation (3 atoms): 11 s on 4 vCPUs (AMD EPYC).", "VASP, PBEsol relaxation (3 atoms, 7×7×7 k-mesh, 3 steps): 16 s on 16 vCPUs (Intel Xeon).", "VASP, PBEsol single point with band energies (3 atoms, 7×7×7 k-mesh, bands at 101 k-points): 16 s on 16 vCPUs (AMD EPYC).", "Together these used 13 vCPU-minutes."]}}